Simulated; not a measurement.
{"material": "amorphous SiO₂/largely crystalline HfO₂ with an oxide layer of Pb", "family": "dipole layers between amorphous silica and largely crystalline hafnia", "design": {"dopant": "Pb", "codopant": null, "share": 50}, "added_cations_1e14_per_cm2": {"Pb": 7.26}, "method": "Learned potentials made this structure. NEP89 quenched the two films, and PET-MAD relaxed them, and then, with every mass set to 25 u, melted the middle of the stack at 5000 K, held it at 3200 K for 4.5 ps, cooled it to 1400 K in 9 ps and then to 100 K, and relaxed it. r²SCAN at 500 eV (PAW, Γ point, dipole correction) then relaxed it for up to 12 steps, towards 0.12 eV/Å. Atoms tagged 0 stayed where the potentials put them, and those tagged 2 moved as one body. The undoped stacks' and crystalline oxides' values were calculated beforehand in the DFT code, with the same PAW files. A threshold shift is the vacuum step of a blank, which is the same stack with a layer of HfO₂, less this stack's.", "check_against_measurements": "This method missed its check: for six elements, differences between mean shifts were 0.32 V off, where 0.25 was allowed and predicting no change gives 0.44. That supports a large change's direction, and not its size. The other quantities are unchecked. No measured shift was compared for Pb.", "limits": "There is no silicon channel, gate metal or fixed charge, and the layer was put at the interface by hand. The potentials have no explicit long-range electrostatics. PET-MAD's energies favour large dipoles more than r²SCAN's do, so it probably exaggerates differences between layers. The slab's free faces can set its gap. The melt's height is fixed by an assumed volume for each oxide, which the added thickness mostly repeats.", "note": "This is one small glass. Its step scatters from glass to glass by 0.6 to 1.2 V, depending on the layer, so only the mean of many is a prediction. A state's shares are as the DFT code divides it among the atoms, and another division would give other shares.", "zero_of_the_shifts": "The blank only adds HfO₂ to HfO₂, which should shift nothing, yet its vacuum step lies 0.26 ± 0.05 V from that of the stack with no layer, for an unknown cause. So the zero of these shifts is unsure by about that much, and those from the blank were mostly more negative than the measured ones.", "threshold_shift_of_all_cells_V": {"mean": -0.876, "standard_error": 0.071, "cells": 128, "mean_from_the_stack_with_no_layer": -0.611}, "r2SCAN": {"vacuum_step_hafnia_less_silica_eV": -0.315, "slab_gap_eV": 3.183, "highest_filled_state_shares": {"Si": 0.01, "O": 0.68, "Hf": 0.03, "Pb": 0.28}, "lowest_empty_state_shares": {"Si": 0.01, "O": 0.37, "Hf": 0.04, "Pb": 0.58}, "threshold_shift_V": -1.707, "largest_force_left_eV_per_angstrom": 0.066, "dopants": {"Pb": {"effective_coordination_number": 3.25, "oxygen_bond_angstrom": 2.322, "share_of_its_oxygens_on_Si": 0.35, "share_of_its_oxygens_on_Hf": 0.74}}, "Si_O_Si_bridges": 44, "oxygens_on_one_Si": 8, "O_O_bonds": 0}, "structure_from_the_learned_potentials": {"cell_angstrom": [10.5, 10.5, 30.0], "elements": "Si O Si O Si O Si Si O O O Si O Si O O O Si O O O O Si O Si O O O O Si O O O O O O Si Si Si Si Si O O O O O Si O O O O O O O O O Si O O O Si Si O O O Si O Si O O Si Si O O Hf Hf O O Hf O Hf O O O O Hf Hf O Hf O Hf O O Hf O O O O O Hf O Hf O O O O Hf O O O O Hf O O Hf O O Hf Hf O O Hf O Hf Hf O Hf O O O Hf O O O Hf O O O O O O Hf Hf O O Pb O Pb Pb O Pb O O Pb Pb O O O Pb Pb", "tags": "0101000011111101111111011001100100101110100001111000001000010100110100101212211221211221122211122111212111112212111122111222121212212212221212221111111111111111", "positions_angstrom": [[3.743, 9.258, 7.436], [5.23, 4.404, 10.639], [0.996, 9.025, 6.595], [3.913, 2.188, 11.163], [5.669, 6.847, 7.602], [3.729, 0.395, 7.65], [1.188, 6.043, 6.276], [9.689, 3.949, 6.044], [8.502, 4.202, 16.172], [2.564, 1.126, 13.121], [7.952, 7.0, 11.206], [8.752, 1.226, 9.539], [3.324, 8.467, 11.471], [1.545, 4.067, 10.808], [6.398, 7.084, 9.028], [8.662, 6.848, 13.699], [4.267, 4.266, 13.101], [8.005, 5.999, 12.523], [0.21, 4.6, 10.097], [9.57, 0.001, 10.3], [6.425, 5.66, 12.749], [1.948, 5.033, 12.036], [3.985, 4.706, 6.397], [8.717, 4.531, 12.236], [2.971, 5.311, 13.278], [5.349, 4.508, 5.471], [6.988, 3.467, 7.305], [8.569, 2.316, 10.741], [2.23, 5.007, 14.635], [10.188, 5.199, 8.71], [9.614, 4.097, 7.671], [7.626, 10.369, 14.31], [8.946, 6.193, 8.994], [3.477, 3.138, 6.635], [2.196, 8.94, 13.913], [4.702, 2.614, 8.717], [5.627, 4.377, 12.211], [10.224, 9.185, 9.501], [4.175, 3.329, 10.028], [4.295, 1.884, 7.332], [8.21, 2.969, 12.201], [2.595, 9.152, 6.287], [4.532, 5.652, 7.647], [8.241, 4.316, 5.339], [0.747, 9.041, 8.206], [2.764, 4.07, 9.73], [3.489, 8.383, 13.105], [8.732, 8.566, 9.212], [0.866, 8.57, 10.518], [8.18, 1.117, 6.3], [0.695, 7.567, 5.928], [9.844, 1.242, 8.31], [0.072, 10.287, 6.107], [0.232, 5.026, 5.458], [2.366, 0.182, 10.498], [2.716, 5.594, 5.872], [6.854, 4.629, 6.153], [5.634, 1.477, 6.52], [7.288, 1.22, 8.711], [6.584, 3.066, 12.413], [9.772, 1.103, 6.658], [8.85, 0.916, 14.625], [5.046, 8.304, 7.1], [3.22, 8.6, 8.83], [6.026, 1.593, 16.846], [7.914, 7.214, 9.604], [6.85, 6.189, 6.663], [2.467, 9.059, 10.263], [0.929, 5.877, 7.886], [10.278, 2.436, 5.86], [2.511, 1.424, 11.545], [7.044, 1.832, 7.215], [3.666, 0.326, 15.732], [3.02, 2.997, 22.648], [4.059, 1.542, 17.492], [1.772, 6.489, 24.235], [5.875, 4.743, 24.659], [9.159, 6.185, 18.658], [3.261, 10.028, 20.478], [0.625, 4.74, 24.661], [1.772, 2.991, 24.235], [4.015, 10.256, 18.6], [8.27, 2.99, 22.649], [9.859, 0.19, 18.667], [9.598, 3.056, 18.636], [9.683, 8.239, 23.131], [7.022, 2.992, 24.235], [4.297, 1.216, 21.049], [2.815, 2.666, 20.432], [0.627, 8.24, 24.655], [4.434, 8.243, 23.13], [5.549, 9.993, 22.845], [4.242, 4.602, 21.069], [5.608, 4.442, 19.456], [3.735, 2.98, 16.086], [0.627, 1.242, 24.658], [8.269, 6.494, 22.648], [9.397, 1.3, 21.055], [3.628, 6.766, 13.31], [7.587, 2.791, 17.338], [3.068, 4.745, 24.607], [8.373, 6.654, 20.486], [0.298, 6.488, 22.845], [8.865, 1.505, 16.145], [3.97, 8.182, 20.977], [6.404, 4.496, 17.586], [0.064, 10.159, 20.37], [1.648, 9.182, 19.621], [0.3, 2.992, 22.845], [3.018, 9.991, 22.647], [9.639, 8.356, 20.99], [9.684, 4.739, 23.132], [1.677, 0.964, 20.813], [7.049, 2.602, 19.329], [1.708, 0.203, 14.849], [1.827, 4.378, 20.213], [8.319, 1.245, 24.606], [1.77, 9.99, 24.232], [0.361, 5.036, 18.919], [7.226, 4.906, 20.532], [2.074, 1.939, 18.413], [9.684, 1.242, 23.131], [5.876, 1.241, 24.66], [7.02, 6.492, 24.234], [8.586, 3.115, 20.475], [3.069, 8.242, 24.605], [3.133, 6.279, 20.403], [3.068, 1.243, 24.6], [6.986, 7.921, 20.109], [8.316, 4.743, 24.603], [4.434, 4.743, 23.132], [9.723, 4.786, 20.918], [8.319, 8.242, 24.607], [8.268, 9.993, 22.65], [0.372, 1.495, 17.487], [5.548, 2.992, 22.846], [3.019, 6.492, 22.648], [5.877, 8.244, 24.658], [0.952, 4.519, 17.113], [0.296, 9.99, 22.845], [4.506, 6.077, 19.023], [4.436, 1.242, 23.129], [7.022, 9.992, 24.236], [5.548, 6.494, 22.844], [1.316, 2.524, 11.272], [9.058, 8.972, 12.881], [10.18, 0.019, 14.249], [5.775, 9.49, 15.475], [7.75, 6.126, 16.775], [4.864, 9.093, 13.555], [4.622, 1.976, 14.326], [8.792, 2.124, 13.459], [4.287, 2.956, 18.984], [0.068, 4.042, 14.971], [6.986, 10.021, 20.536], [0.976, 1.995, 15.584], [1.159, 10.198, 16.735], [1.641, 6.598, 19.074], [2.435, 8.573, 17.621], [3.17, 5.009, 16.684]]}, "structure_after_r2SCAN": {"cell_angstrom": [10.5, 10.5, 30.0], "elements": "Si O Si O Si O Si Si O O O Si O Si O O O Si O O O O Si O Si O O O O Si O O O O O O Si Si Si Si Si O O O O O Si O O O O O O O O O Si O O O Si Si O O O Si O Si O O Si Si O O Hf Hf O O Hf O Hf O O O O Hf Hf O Hf O Hf O O Hf O O O O O Hf O Hf O O O O Hf O O O O Hf O O Hf O O Hf Hf O O Hf O Hf Hf O Hf O O O Hf O O O Hf O O O O O O Hf Hf O O Pb O Pb Pb O Pb O O Pb Pb O O O Pb Pb", "tags": "0101000011111101111111011001100100101110100001111000001000010100110100101212211221211221122211122111212111112212111122111222121212212212221212221111111111111111", "positions_angstrom": [[3.743, 9.258, 7.436], [5.167, 4.316, 10.714], [0.996, 9.025, 6.595], [3.844, 2.08, 11.127], [5.669, 6.847, 7.602], [3.729, 0.395, 7.65], [1.188, 6.043, 6.276], [9.689, 3.949, 6.044], [8.49, 3.708, 16.058], [2.499, 0.958, 13.071], [7.844, 6.742, 11.228], [8.759, 1.181, 9.536], [3.375, 8.346, 11.394], [1.5, 3.972, 10.797], [6.398, 7.084, 9.028], [8.642, 6.653, 13.716], [4.206, 4.036, 13.164], [7.949, 5.788, 12.581], [0.187, 4.571, 10.091], [9.625, -0.021, 10.274], [6.388, 5.438, 12.881], [1.916, 4.878, 12.056], [3.985, 4.706, 6.397], [8.673, 4.334, 12.302], [2.948, 5.139, 13.293], [5.349, 4.508, 5.471], [6.988, 3.467, 7.305], [8.544, 2.225, 10.754], [2.185, 4.933, 14.654], [10.188, 5.199, 8.71], [9.614, 4.097, 7.671], [7.617, 10.025, 14.14], [8.946, 6.193, 8.994], [3.477, 3.138, 6.635], [2.159, 8.654, 13.755], [4.702, 2.614, 8.717], [5.565, 4.196, 12.285], [10.235, 9.127, 9.53], [4.129, 3.262, 10.047], [4.295, 1.884, 7.332], [8.151, 2.785, 12.235], [2.595, 9.152, 6.287], [4.532, 5.652, 7.647], [8.241, 4.316, 5.339], [0.747, 9.041, 8.206], [2.718, 3.987, 9.715], [3.518, 8.168, 13.02], [8.714, 8.513, 9.376], [0.872, 8.452, 10.501], [8.18, 1.117, 6.3], [0.695, 7.567, 5.928], [9.844, 1.242, 8.31], [0.072, 10.287, 6.107], [0.232, 5.026, 5.458], [2.301, 0.086, 10.47], [2.716, 5.594, 5.872], [6.854, 4.629, 6.153], [5.634, 1.477, 6.52], [7.288, 1.22, 8.711], [6.523, 2.874, 12.408], [9.772, 1.103, 6.658], [8.815, 0.574, 14.504], [5.046, 8.304, 7.1], [3.22, 8.6, 8.83], [5.966, 1.094, 16.648], [7.888, 7.139, 9.668], [6.85, 6.189, 6.663], [2.46, 8.973, 10.261], [0.929, 5.877, 7.886], [10.278, 2.436, 5.86], [2.44, 1.322, 11.513], [7.044, 1.832, 7.215], [3.608, -0.08, 15.588], [2.98, 2.375, 22.528], [3.955, 1.047, 17.368], [1.732, 5.867, 24.114], [5.835, 4.121, 24.538], [9.126, 5.62, 18.565], [3.227, 9.429, 20.343], [0.585, 4.118, 24.541], [1.732, 2.369, 24.114], [3.908, 9.715, 18.425], [8.23, 2.368, 22.529], [9.85, -0.396, 18.547], [9.572, 2.492, 18.519], [9.644, 7.617, 23.01], [6.982, 2.369, 24.115], [4.271, 0.6, 20.92], [2.795, 2.078, 20.335], [0.587, 7.618, 24.535], [4.394, 7.621, 23.01], [5.509, 9.371, 22.725], [4.216, 3.987, 20.951], [5.58, 3.86, 19.358], [3.656, 2.536, 15.991], [0.587, 0.62, 24.537], [8.229, 5.872, 22.528], [9.358, 0.691, 20.928], [3.684, 6.553, 13.185], [7.53, 2.286, 17.212], [3.028, 4.123, 24.486], [8.318, 6.068, 20.382], [0.258, 5.866, 22.725], [8.818, 1.015, 16.065], [3.941, 7.59, 20.854], [6.365, 3.973, 17.476], [0.027, 9.553, 20.248], [1.607, 8.58, 19.502], [0.26, 2.37, 22.724], [2.978, 9.368, 22.527], [9.589, 7.742, 20.866], [9.644, 4.117, 23.011], [1.65, 0.362, 20.68], [7.025, 2.024, 19.185], [1.68, -0.126, 14.734], [1.804, 3.785, 20.118], [8.279, 0.623, 24.486], [1.731, 9.368, 24.112], [0.34, 4.489, 18.86], [7.2, 4.297, 20.428], [2.032, 1.416, 18.297], [9.645, 0.62, 23.011], [5.836, 0.619, 24.54], [6.98, 5.87, 24.113], [8.552, 2.512, 20.363], [3.029, 7.619, 24.485], [3.116, 5.695, 20.302], [3.028, 0.621, 24.48], [6.929, 7.313, 19.976], [8.276, 4.12, 24.483], [4.394, 4.121, 23.011], [9.694, 4.172, 20.799], [8.28, 7.62, 24.486], [8.228, 9.371, 22.529], [0.293, 0.995, 17.409], [5.508, 2.37, 22.726], [2.979, 5.87, 22.528], [5.837, 7.622, 24.537], [0.936, 4.043, 17.042], [0.256, 9.368, 22.725], [4.496, 5.498, 18.937], [4.396, 0.619, 23.009], [6.982, 9.37, 24.116], [5.508, 5.872, 22.723], [1.25, 2.421, 11.226], [9.071, 8.687, 12.767], [10.16, -0.259, 14.071], [5.835, 9.173, 15.432], [7.724, 5.632, 16.693], [4.865, 8.892, 13.507], [4.627, 1.6, 14.244], [8.714, 1.868, 13.444], [4.279, 2.363, 18.892], [0.085, 3.669, 14.937], [6.96, 9.417, 20.426], [0.896, 1.605, 15.539], [1.105, 9.744, 16.566], [1.629, 6.023, 18.994], [2.348, 8.092, 17.443], [3.154, 4.57, 16.663]]}, "run_times": ["melt and quench of 2 cells with the learned potential PET-MAD, 64 runs (160 atoms): 1,930 to 5,071 s each on 4 vCPUs (AMD EPYC, Intel Xeon).", "r²SCAN relaxation, 128 runs (160 atoms): 90 to 915 s each on 16 vCPUs (AMD EPYC, Intel Xeon).", "HSE06 single point, 4 runs (160 atoms): 415 to 471 s each on 16 vCPUs (AMD EPYC)."]}